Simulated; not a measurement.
{"formula": "ScCoSi2", "space_group": "Pnma", "property": "electric field gradients and quadrupole couplings", "method": {"name": "r²SCAN", "program": "dft", "known_error": "In our tests on 74 crystals, 83 quadrupole couplings of various elements lay typically 10% from the measured ones, and within 25% four times in five, though small ones can be far off."}, "notes": ["The gradients are for atoms at rest. Vzz is the tensor's principal value of largest size. A coupling is the size of eQVzz/h, for the isotope's tabulated quadrupole moment Q (Stone, IAEA, INDC(NDS)-0833, 2021). A site's number counts its element's sites in the structure's order.", "The remaining notes are on the crystal's structure and ground state.", "r²SCAN puts the magnetic metals Cr, Fe and Co too low in energy beside many of their compounds, so one that has been made can seem unstable, most of all where that element is among its competing phases."], "caution": "Some of these results are doubtful; see the notes after them.", "structure": {"cell": {"a": 6.071, "b": 3.928, "c": 9.276}, "sites": [["Sc", "4c", 0.235, 0.25, 0.1747], ["Co", "4c", 0.0794, 0.25, 0.9017], ["Si", "4c", 0.2497, 0.25, 0.4663], ["Si", "4c", 0.4479, 0.25, 0.8408]], "relaxed_in": "r²SCAN", "starting_structure": "a calculated one from the Alexandria database"}, "values": {"sites": {"Sc": {"Vzz_1e21_V_per_m2": -1.89, "asymmetry": 0.43, "Vzz_axis": "at 18° to its shortest bond (to Co)", "isotope": "45Sc", "quadrupole_coupling_size_MHz": 10.1, "highest_NQR_line_MHz": 2.12}, "Co": {"Vzz_1e21_V_per_m2": -2.43, "asymmetry": 0.56, "isotope": "59Co", "quadrupole_coupling_size_MHz": 24.7, "highest_NQR_line_MHz": 5.12}, "Si1": {"Vzz_1e21_V_per_m2": -1.31, "asymmetry": 0.56}, "Si2": {"Vzz_1e21_V_per_m2": -1.13, "asymmetry": 0.31}}}, "ground_state": {"method": "r²SCAN", "program": "dft", "energy_above_hull_meV_per_atom": 49, "magnetic_order": "none"}, "notes_on_the_results": {"notes": ["At Co, Si1 and Si2, a coarser mesh of k-points may change the gradient by up to a quarter, or by 0.04 × 10²¹ V/m² where it is small.", "The remaining notes are on the crystal's structure and ground state.", "The crystal lies 49 meV per atom above another structure of this formula, one from our own calculations in space group P6_3/mmc."]}, "run_times": {"this_property": ["r²SCAN single point with electric field gradients, 2 runs (16 atoms): 6 s (384 k-points) and 14 s (840 k-points) on 16 vCPUs (AMD EPYC)."]}}